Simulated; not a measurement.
{"formula": "LaCoAl11", "space_group": "C2/m", "property": "orbital make-up of the electronic states", "method": {"name": "r²SCAN, with Löwdin's projections of the states", "program": "our DFT code", "known_error": "In our tests on 61 crystals, our DFT code and VASP agreed within 0.05 eV on a centre and 1 point on a share nine times in ten, but another choice of orbitals often changes a share by 10 to 60% of itself, and typically moves a centre by 0.1 eV, or by 0.3 for an early metal's d and 0.7 for a metal's p."}, "notes": ["Our DFT code projects the states on free atoms' orbitals, made orthogonal by Löwdin's method, and our own script averages over energy, so counts and shares are approximate.", "A shell's centre is the mean energy of the middle 80% of its filled states, over all its element's atoms, and its marks are the means around their 10% and 90% points. Its count includes its share of the bonds, so a formally empty shell has one too.", "Energies are from the Fermi level, and states are counted down to −12 eV, or −17 for La 5d and Al 3p. A shell may have gaps between its marks, so its centre is a mean and needn't be a level. Weight in a distant band can pull a mark far out, and the centre too.", "Densities of states are of both spins, and are converged to about 5%, except beside narrow peaks and in dips. Those at the Fermi level are averaged over about 0.1 eV, so beside a steep edge they take in its tail.", "The rest of the states lies in shells that aren't named, such as most elements' outer s, or in no orbital, as between the atoms. Most metals' empty p shells aren't projected on, so their neighbours' counts and shares take in part of that weight.", "The d shell of La is wide enough to take in part of the neighbours' states, so its weight in the filled states and at the Fermi level can be too high.", "The f shell of La is empty in the free atom, so its count is mixed in from other states, and its weight in the filled states and at the Fermi level depends much on the projection.", "The remaining notes are on the crystal's structure and ground state.", "r²SCAN puts the magnetic metals Cr, Fe and Co too low in energy beside many of their compounds, so one that has been made can seem unstable, most of all where that element is among its competing phases."], "values": {"filled_shells": {"La 5d": {"electrons_per_atom": 2.5, "centre_eV": -2.74, "lower_mark_eV": -6.5, "upper_mark_eV": -0.5}, "La 4f": {"electrons_per_atom": 0.2, "centre_eV": -1.26, "lower_mark_eV": -4.1, "upper_mark_eV": -0.2}, "Co 3d": {"electrons_per_atom": 8.1, "centre_eV": -1.91, "lower_mark_eV": -3.5, "upper_mark_eV": -0.8}, "Al 3p": {"electrons_per_atom": 2.1, "centre_eV": -4.23, "lower_mark_eV": -8.6, "upper_mark_eV": -1.0}}, "states_at_the_fermi_level_per_eV_per_atom": 0.41, "mean_states_per_eV_per_atom_in_ranges_from_the_fermi_level": {"−1.5 to 0 eV": 0.44, "−0.3 to 0 eV": 0.4, "0 to 0.3 eV": 0.44, "0 to 1.5 eV": 0.47}, "shares_at_the_fermi_level_percent": {"Al 3p": 46, "Co 3d": 15, "La 5d": 10, "La 4f": 3, "the rest": 25}, "states_at_the_fermi_level_per_eV_per_atom_of_its_element": {"La 5d": 0.55, "La 4f": 0.17, "Co 3d": 0.8, "Al 3p": 0.22}}, "structure": {"cell": {"a": 5.133, "b": 12.57, "c": 7.192, "beta": 109.81}, "sites": [["La", "2a", 0, 0, 0], ["Co", "2d", 0, 0.5, 0.5], ["Al", "2c", 0, 0, 0.5], ["Al", "4e", 0.25, 0.25, 0], ["Al", "8j", 0.1094, 0.3907, 0.238], ["Al", "8j", 0.1893, 0.1734, 0.3619]], "relaxed_in": "r²SCAN", "starting_structure": "a calculated one from the Alexandria database"}, "ground_state": {"method": "r²SCAN", "program": "our DFT code", "energy_above_hull_meV_per_atom": 48, "magnetic_order": "none"}, "notes_on_the_results": {"notes": ["Within 1.5 eV of the Fermi level the density of states, per eV and atom and averaged over about 0.1 eV, is highest (0.62) at −1.30 eV. Within 1.5 eV of the Fermi level it is lowest (0.37) at −0.65 eV."]}, "run_times": {"this_property": ["Our DFT code, r²SCAN single point with density of states (13 atoms, 384 k-points, 2,250-point k-mesh for the density of states): 52 s on 16 vCPUs (AMD EPYC)."]}}